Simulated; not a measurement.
{"film": "amorphous In–Zn oxide (In:Zn = 1:5)", "defect": "an added O₂ molecule", "series": "O₂ molecules in amorphous In–Zn oxide (In:Zn = 1:5), from site to site", "method": "Plane-wave PAW DFT in our DFT code, at the one k-point (¼, ¼, ¼) and at the film's own fixed lattice. r²SCAN found the structures, with the middle of a smooth cutoff at 330 eV in the searches and then at 540 eV. HSE06, DD-PBE0 and HISS are single points at those structures, at 510 eV. DD-PBE0 has 1/ε∞ = 0.253 of exact exchange, by the film's calculated ε∞, and HISS is a double range-separated hybrid. An even number of electrons was relaxed without spin, and then tested for a lower magnetic state in r²SCAN, but not in the hybrids. \"HSE06, relaxed\" is no single point, but has each structure converged again in HSE06. At each charge DFT relaxed starting structures about the site. Where a first round of those gave a form of the wanted sort, with an even number of electrons, a learned potential proposed more. The lowest form of that sort was taken, which needn't be the lowest in the cell. Where hops were searched, it then settled, step by step, into any lower minimum that it reaches with its charge kept, either over less than 0.2 eV or, if that minimum is no hop away, by a way no higher than its lowest hop. The film wasn't annealed about it. The two added O stay bonded: as a molecule at 0, a superoxide at −1 and a peroxide at −2. Unlike other even forms, the molecule was relaxed with spin, as a triplet, and has to keep at least 1.4 of its spin of 2 on its own atoms. Two separate added O may lie lower, and so may the charge −4, as two oxide ions. The first starts lay within about 3.5 Å of the chosen O, and were followed wherever they relaxed to. No dispersion correction was added, which would lower a molecule's energy in the film. Its turning and rattling are treated as harmonic vibrations, which is crude in a wide void. A formation energy has the Fermi level at the same method's conduction edge, counts O from ½O₂ at rest, and has Kumagai and Oba's correction for a charge's images. A level (q/q′) is the Fermi level at which those charges' lowest forms tie. Unless they say otherwise, levels are counted from the same method's conduction edge in the perfect cell, with its atoms at rest, so a positive one is in the band. The valence edge is that cell's highest filled level, and a level under it means that the holes would rather be in the band. Two charges' forms may lie at different places, and what is calculated from both then includes the energy of that move. The edges are from a 2×2×2 mesh through Γ. Electrons that spread over more than a quarter of the atoms are the band's, and give no value. Atoms' charges and spins, lengths and harmonic wavenumbers are r²SCAN's, the last with all but the defect's own atoms held. A free energy adds the ideal gases, those atoms' modes and an O₂'s spin states, less the chosen O's three modes for each O of the film that those atoms include or replace, and no other change in the film's vibrations or edges. To see whether the glass itself had relaxed, each of r²SCAN's forms was undone and relaxed, which can miss a gain. A form one hop away wasn't, and may include one. It's the end of a hop that was recorded, and others may end lower. In, Ga and Zn count as bonded to O, F or N within 2.65, 2.35 and 2.5 Å, and to Cl within 0.35 more. Two anions are bonded within 2.1 Å, or 2.3 with Cl. A metal's count of O leaves out an added O₂. Its bond to O is broken or made if it passes that length by 0.15 Å on both sides. Coordinates are in Å from the middle of the defect's anions, or from the O that has most of a lone hole, as are a form's distances to the chosen site and to other forms. The film's change leaves out any atom that is added or taken out, with its bonds.", "film's_making": "The film is modelled by 6 cubic, periodic and stoichiometric cells of 150 atoms, with no surface and no hydrogen of their own. A learned potential cooled each from a melt, at 30 K/ps from 1,900 to 700 K, at no pressure. Most compositions were cooled more slowly, but those like this one then tend to crystallise. 2 more of this film's cells were dropped for beginning to crystallise. r²SCAN relaxed the cells to zero pressure, though a cube keeps a shear stress of about 1 GPa, and aged them: it put a vacancy (neutral, and +2) or a proton at each O, or a hydride beside each metal atom, relaxed, undid that and relaxed again, and kept any form that was over 0.04 eV lower with no O–O or metal–metal bond. A wider search can still find lower ones. A sputtered or ALD film isn't made so, and its structure may differ.", "known_errors": "At 30 sites of ten such defects in three compositions, r²SCAN's search was repeated with up to twice the starts and other random shakes. Of their 55 forms, 51 kept their energy within 0.05 eV. The other four differed by 0.3 to 0.5 eV (20 to 35% of r²SCAN's mean gap), two each way, so a search can miss a lower form. In cells four times as large, relaxed again in r²SCAN at the lower cutoff and with no new search, 55 formation energies moved by 0.13 eV, and 39 levels by 0.12 (root mean squares; both about 9% of that gap). Those of charged added O, of two holes and of two trapped electrons moved by up to 0.5. At the same structures, 16 r²SCAN levels differed in VASP by 0.04 eV, and 47 formation energies by 0.08 (root mean squares; 3 and 6% of that gap). From each method's conduction edge, 27 two-electron levels of added O, and of N, F or Cl in an O's place, lay on average 0.60 eV higher in r²SCAN than in the RPA with G₀W₀'s edge, and 0.42 higher in HSE06 (20 and 14% of G₀W₀'s gap). DD-PBE0's and HISS's differed from the RPA's by 2 and 4% of it (root mean squares).", "lab_check": "No energy or level of this defect in an amorphous film was compared with a measurement, so those and their trends with composition are unchecked. We found no sound measured energy of a peroxide of In, Ga or Zn. In crystals, the enthalpies of making Li₂O₂, SrO₂ and BaO₂ from their metals' oxides and O₂ were compared with measured ones, at 298 K and with r²SCAN's harmonic modes. HSE06's were too high by 0.29 eV for each added O (a root mean square; 49% of their size), which misses our bar of 0.2 eV, DD-PBE0's by 49%, HISS's by 41% and r²SCAN's by 27%. HSE06's changes between metals were off by 17% of the measured changes, within our bar of 50%. HSE06's gap of amorphous InGaZnO₄ is 21% under measured ones, and DD-PBE0's and HISS's are 8 to 9% over.", "cell": {"atoms": "In12 Zn60 O78", "side_Å": 12.22, "film's_density_g/cm³": 5.92}, "site": "cell 6, site 131, an O that was chosen beside its cell's widest void", "cell's_gap_eV": {"r²SCAN": 0.99, "HSE06": 2.12, "DD-PBE0": 2.84, "HISS": 3.03, "HSE06, relaxed": 2.14}, "calculated_static_permittivity_in_the_correction": 12.1, "charges": [{"charge": "0", "starting_structures": "37, of which 2 shared their charge with a band, or had another spin on the molecule", "it_is": "a triplet O₂ molecule", "bonds": ["O–O at 1.247 Å"], "its_anions": [{"atom": "O", "its_metals_(and_how_many_O_each_has)": "Zn at 2.26 Å (3 O)", "Bader_charge_e": -0.14, "spin": 0.81}, {"atom": "O", "its_metals_(and_how_many_O_each_has)": "Zn at 2.24 Å (3 O)", "Bader_charge_e": -0.21, "spin": 0.7}], "from_the_chosen_site_Å": 1.96, "film's_change": {"furthest_move": "O by 0.63 Å", "move_over_0.5_Å": "2 O", "bonds_broken": "1 Zn–O", "bonds_made": "1 In–O and 3 Zn–O"}, "its_own_atoms'_wavenumbers_cm⁻¹": [1300, 290, 226, 216, 164, 104], "formation_energy_eV": {"r²SCAN": 0.77, "HSE06": 1.52, "DD-PBE0": 1.51, "HISS": 1.52, "HSE06, relaxed": 1.42}, "to_add_for_a_free_energy_eV": {"against": "0.2 bar of O₂", "100 °C": 0.65}}, {"charge": "−1", "starting_structures": "15, of which 4 shared their charge with a band, or had another spin on the molecule", "it_is": "a superoxide ion", "bonds": ["O–O at 1.324 Å"], "its_anions": [{"atom": "O", "its_metals_(and_how_many_O_each_has)": "Zn at 2.05 Å (3 O), Zn at 2.38 Å (4 O)", "Bader_charge_e": -0.4, "spin": 0.46}, {"atom": "O", "its_metals_(and_how_many_O_each_has)": "Zn at 2.10 Å (3 O), Zn at 2.18 Å (5 O)", "Bader_charge_e": -0.42, "spin": 0.44}], "from_the_chosen_site_Å": 1.64, "film's_change": {"furthest_move": "O by 1.43 Å", "move_over_0.5_Å": "4 O and 1 In", "bonds_broken": "2 In–O and 2 Zn–O", "bonds_made": "2 In–O and 3 Zn–O"}, "atoms_within_3.5_Å_xyz": "O 0.32 0.12 0.57; O -0.32 -0.12 -0.57; Zn 0.89 -1.71 1.28; Zn -1.40 1.58 -1.39; Zn -1.50 -1.76 -1.17; Zn 1.57 2.14 0.36; O -0.09 2.79 -0.34; O 1.94 -2.25 -0.27; O -2.43 -0.17 -1.93; O -0.77 -2.61 1.56; O 2.96 1.13 -0.67; Zn -1.50 2.75 1.07; Zn -0.24 1.06 3.15; O 1.37 1.86 2.40; O -2.86 1.75 0.08; O -1.39 -0.55 3.04; O 2.51 -1.01 2.07; Zn 1.37 -2.35 -2.06; Zn 3.30 -0.77 -0.47", "its_own_atoms'_wavenumbers_cm⁻¹": [1168, 445, 320, 271, 164, 124], "highest_filled_Kohn–Sham_level,_where_it's_over_the_valence_edge_and_lies_at_the_defect,_from_the_conduction_edge_eV": {"r²SCAN": -0.71, "HSE06, relaxed": -1.86}, "formation_energy_eV": {"r²SCAN": 0.1, "HSE06": 0.36, "DD-PBE0": 0.02, "HISS": -0.29, "HSE06, relaxed": 0.33}, "of_which_the_images'_correction_in_r²SCAN_eV": 0.08, "to_add_for_a_free_energy_eV": {"against": "0.2 bar of O₂", "100 °C": 0.7}}, {"charge": "−2", "starting_structures": "40", "it_is": "a peroxide ion", "bonds": ["O–O at 1.470 Å"], "its_anions": [{"atom": "O", "its_metals_(and_how_many_O_each_has)": "Zn at 1.97 Å (3 O), Zn at 2.00 Å (3 O), Zn at 2.22 Å (4 O)", "Bader_charge_e": -0.73}, {"atom": "O", "its_metals_(and_how_many_O_each_has)": "Zn at 1.98 Å (3 O), Zn at 2.08 Å (5 O)", "Bader_charge_e": -0.71}], "from_the_chosen_site_Å": 1.5, "film's_change": {"furthest_move": "O by 1.38 Å", "move_over_0.5_Å": "4 O and 1 Zn", "bonds_broken": "2 In–O and 2 Zn–O", "bonds_made": "2 In–O and 3 Zn–O"}, "atoms_within_3.5_Å_xyz": "O 0.51 0.10 0.52; O -0.51 -0.10 -0.52; Zn 1.18 -1.73 0.80; Zn 1.70 1.59 -0.10; Zn -1.06 1.50 -1.72; Zn -1.11 -1.70 -1.52; Zn 0.06 0.88 2.55; O 0.26 2.72 -0.58; O -0.42 -2.70 1.19; O -1.18 -0.70 2.71; Zn -1.26 2.69 0.69; O -2.12 -0.19 -2.37; O -2.65 1.80 -0.37; O 1.77 1.89 1.93; O 2.25 -2.24 -0.72; Zn -2.32 -1.99 1.38; O 2.80 -1.09 1.69", "its_own_atoms'_wavenumbers_cm⁻¹": [894, 526, 437, 346, 307, 154], "highest_filled_Kohn–Sham_level,_where_it's_over_the_valence_edge_and_lies_at_the_defect,_from_the_conduction_edge_eV": {"r²SCAN": -0.29, "HSE06": -1.46, "DD-PBE0": -2.18, "HISS": -2.45, "HSE06, relaxed": -1.38}, "formation_energy_eV": {"r²SCAN": 0.07, "HSE06": 0.11, "DD-PBE0": -0.54, "HISS": -1.0, "HSE06, relaxed": 0.06}, "of_which_the_images'_correction_in_r²SCAN_eV": 0.39, "to_add_for_a_free_energy_eV": {"against": "0.2 bar of O₂", "100 °C": 0.76}}], "between_the_charges'_forms_in_r²SCAN_Å": {"0 and −1": 0.3, "0 and −2": 0.8, "−1 and −2": 0.5}, "levels_from_the_conduction_edge_eV": {"(0/−2)": {"r²SCAN": -0.35, "HSE06": -0.7, "DD-PBE0": -1.02, "HISS": -1.26, "HSE06, relaxed": -0.68}, "(0/−1)": {"r²SCAN": -0.67, "HSE06": -1.16, "DD-PBE0": -1.49, "HISS": -1.81, "HSE06, relaxed": -1.09}, "(−1/−2)": {"r²SCAN": -0.02, "HSE06": -0.25, "DD-PBE0": -0.56, "HISS": -0.71, "HSE06, relaxed": -0.27}}, "correlation_energy_U,_the_second_electron's_level_less_the_first's_eV": {"r²SCAN": 0.65, "HSE06": 0.91, "DD-PBE0": 0.93, "HISS": 1.1, "HSE06, relaxed": 0.81}, "stablest_of_these_charges_at_the_conduction_edge,_before_any_hop": {"r²SCAN": "−2", "HSE06": "−2", "DD-PBE0": "−2", "HISS": "−2", "HSE06, relaxed": "−2"}, "those_methods_agree_on_it": true, "notes": ["At charge −2, in r²SCAN, the highest filled level lies over the conduction edge or within 0.3 eV of it, so in a larger cell the band may take its electrons."], "note_on_the_runs": "A run of rough relaxations has up to four, with the time of all and the steps of the longest.", "run_times": ["rough r²SCAN relaxations of a search, in our DFT code, 11 runs (150 to 152 atoms): 28 to 2,438 s each on 8 vCPUs (AMD EPYC, Intel Xeon).", "rough r²SCAN relaxations of a search, in our DFT code, 30 runs (150 to 152 atoms): 83 to 1,365 s each on 4 vCPUs (AMD EPYC, Intel Xeon).", "relaxations with a learned potential, and not DFT, 2 runs (152 atoms): 4 to 8 s each on one shared H100.", "r²SCAN relaxation and single point, in our DFT code (152 atoms): 536 s on 16 vCPUs (Intel Xeon).", "single points in HSE06, DD-PBE0, HISS, with the search for lower states, in our DFT code, 3 runs (152 atoms): 36 to 245 s each on one H100.", "HSE06 relaxation and single point, in our DFT code, 3 runs (152 atoms): 18 to 115 s each on one H100.", "r²SCAN force constants by finite differences, in our DFT code, 4 runs (150 to 152 atoms): 468 to 1,039 s each on 8 vCPUs (AMD EPYC, Intel Xeon).", "r²SCAN relaxation and single point, in our DFT code, 4 runs (150 to 152 atoms): 115 to 468 s each on 8 vCPUs (AMD EPYC, Intel Xeon).", "the molecule O₂ in each method, in our DFT code (2 atoms): 44 s on one H200.", "single points in HSE06, DD-PBE0, HISS, with the search for lower states, in our DFT code (150 atoms): 672 s on 16 vCPUs (Intel Xeon).", "HSE06 relaxation and single point, in our DFT code (150 atoms): 268 s on 16 vCPUs (AMD EPYC).", "single points in r²SCAN, HSE06, DD-PBE0, HISS, with the search for lower states, in our DFT code (150 atoms): 3,629 s on 16 vCPUs (AMD EPYC).", "single points in HSE06, with the search for lower states, in our DFT code (150 atoms): 1,256 s on 16 vCPUs (AMD EPYC)."]}